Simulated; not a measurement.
{"formula": "NpOsPN", "space_group": "P4/nmm", "property": "electric field gradients and quadrupole couplings", "method": {"name": "r²SCAN", "program": "dft", "known_error": "These runs use the DFT code's usual PAW data, as the ground state did."}, "notes": ["The gradients are for atoms at rest. Vzz is the tensor's principal value of largest size. A coupling is the size of eQVzz/h, for the isotope's tabulated quadrupole moment Q (Stone, IAEA, INDC(NDS)-0833, 2021).", "Spin–orbit coupling is left out, which can move the gradients at and beside Np and Os. In our tests it moved some heavy elements' by next to nothing, and Bi's in Bi₂Se₃ by over half.", "We haven't compared a gradient at Os with measurement, so the known error doesn't cover it.", "The gradients are those of the magnetic state, whose order, uneven filling of the orbitals or slight distortion can give a site a gradient or an asymmetry that the structure's symmetry forbids. Where it makes a site's atoms differ, the largest is given. An NQR line leaves out the hyperfine field of that order, which would split it.", "The remaining notes are on the crystal's structure and ground state.", "A partly filled 5f shell has several states in r²SCAN, and a calculation can end in one that is up to 0.1 eV per atom above the lowest, with another gap and another ranking of the magnetic orders. In our tests, r²SCAN's volumes for metals with moments on uranium, plutonium or americium ran from 6% too small to 15% too large.", "The ground state's moments on neptunium are the spins alone, without the orbital moments that spin–orbit coupling brings. The real moments on neptunium, and their order, may be quite different, and in many such metals they vanish.", "DFT can miss strong correlation in the 5f bands of neptunium, so the real states at the Fermi level may be quite different.", "r²SCAN can give a metal moments that are too large, or that the real one lacks, and can choose the wrong order."], "caution": "Some of these results are doubtful; see the notes after them.", "values": {"sites": {"Np": {"Vzz_1e21_V_per_m2": null}, "Os": {"Vzz_1e21_V_per_m2": 25.5, "asymmetry": 0.0, "Vzz_axis": "along c", "isotope": "189Os", "quadrupole_coupling_size_MHz": 531, "highest_NQR_line_MHz": 265}, "P": {"Vzz_1e21_V_per_m2": -1.78, "asymmetry": 0.0}, "N": {"Vzz_1e21_V_per_m2": 1.23, "asymmetry": 0.0, "isotope": "14N", "quadrupole_coupling_size_MHz": 0.609, "highest_NQR_line_MHz": 0.457}}}, "structure": {"origin_choice": 2, "cell": {"a": 3.991, "c": 7.949}, "sites": [["Np", "2c", 0.25, 0.25, 0.365], ["Os", "2a", 0.75, 0.25, 0], ["P", "2c", 0.25, 0.25, 0.8509], ["N", "2b", 0.75, 0.25, 0.5]], "relaxed_in": "r²SCAN", "starting_structure": "a calculated one from the Alexandria database"}, "ground_state": {"method": "r²SCAN", "program": "dft", "energy_above_hull_meV_per_atom": 0, "magnetic_order": "ferromagnetic"}, "notes_on_the_results": {"notes": ["In 10²¹ V/m², Vzz comes out as +20.8 (asymmetry 0.00) at Np. That isn't given as a value, since the f shell may be partly filled, and this calculation can't be relied on for which of its orbitals are filled.", "By Löwdin's projections in the DFT code, Os's d orbitals hold 7.25 electrons, and dxy + dx²−y² − (dxz + dyz)/2 − dz² is −0.22, with z along the axis of Vzz. These counts move charge from anions to cations, so they compare only between sites with like neighbours, and to about 0.03 electron. A positive imbalance makes Vzz more positive, but uneven p orbitals, which aren't counted, often outweigh it.", "At P and N, a coarser mesh of k-points may change the gradient by up to a quarter, or by 0.04 × 10²¹ V/m² where it is small."]}, "run_times": {"this_property": ["r²SCAN single point with electric field gradients (8 atoms, 3,150 k-points, spin-polarised): 2.1 min on 4 vCPUs (Intel Xeon).", "r²SCAN single point with electric field gradients on a coarser k-mesh as a check (8 atoms, 1,440 k-points, spin-polarised): 98 s on 4 vCPUs (Intel Xeon).", "r²SCAN single point (8 atoms, 1,024 k-points, spin-polarised): 46 s on 16 vCPUs (Intel Xeon).", "Together these used 27 vCPU-minutes."]}}